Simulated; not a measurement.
{"formula": "Sr2MnZrO6", "space_group": "Fm-3m", "property": "infrared spectrum", "method": {"name": "PBEsol+U (U = 3.9 eV on Mn), from the harmonic vibrations at Γ and the Born charges", "program": "dft", "known_error": "In our tests of r²SCAN on 200 measured infrared and Raman lines of 41 crystals, half of the frequencies were within 1.6% and nine in ten within 7%, soft ones worst, but no intensity was compared with a measurement; none of those tests was in PBEsol+U."}, "notes": ["By symmetry, the optical modes are A1g + Eg + 2T2g, seen in Raman spectra alone; 4T1u, seen in infrared spectra alone; and T1g + T2u, seen in neither.", "The magnetic order has less symmetry than the atoms, and the modes are averaged over its domains, so any splitting that it causes is left out.", "The lines are at their harmonic, transverse frequencies, and a negative one is imaginary. Stability away from Γ wasn't calculated. Intensities are areas, averaged over directions and for a mole of the formula as it's written. A relative one has the largest as 100, and is null where symmetry forbids the line. Only the main shares of the kinetic energy are given. A line with no motion named may still stretch bonds.", "The remaining notes are on the crystal's structure and ground state.", "In our tests on oxides, the gap in r²SCAN with a U missed measured ones by 0.5 eV on average, and was about as often too wide as too narrow.", "r²SCAN+U can choose the wrong magnetic order, or give one to a crystal that really has none."], "caution": "The crystal's structure or ground state is in some doubt; see the notes after the results.", "structure": {"cell": {"a": 7.919}, "sites": [["Sr", "8c", 0.25, 0.25, 0.25], ["Mn", "4a", 0, 0, 0], ["Zr", "4b", 0.5, 0.5, 0.5], ["O", "24e", 0.2393, 0, 0]], "relaxed_in": "r²SCAN+U (U = 1.7 eV on Mn)", "starting_structure": "a calculated one from the Materials Project"}, "values": {"infrared_active_lines": 4, "strongest_line_cm-1": null, "as_calculated_for_the_unstable_structure": {"strongest_line_cm-1": 577, "its_intensity_km_per_mol": 7663, "total_intensity_km_per_mol": 14526, "highest_polar_longitudinal_frequency_cm-1": 769, "lines": [{"frequency_cm-1": -104, "symmetry": "T1g", "relative_intensity": null, "raman_active": false, "kinetic_energy": "O 100%"}, {"frequency_cm-1": 118, "symmetry": "T2g", "relative_intensity": null, "raman_active": true, "kinetic_energy": "Sr 99%"}, {"frequency_cm-1": 118, "symmetry": "T1u", "relative_intensity": 19, "raman_active": false, "kinetic_energy": "Sr 56%, O 27%"}, {"frequency_cm-1": 253, "symmetry": "T2u", "relative_intensity": null, "raman_active": false, "kinetic_energy": "O 100%"}, {"frequency_cm-1": 275, "symmetry": "T1u", "relative_intensity": 58, "raman_active": false, "kinetic_energy": "Zr 58%, O 40%"}, {"frequency_cm-1": 396, "symmetry": "T2g", "relative_intensity": null, "raman_active": true, "kinetic_energy": "O 99%"}, {"frequency_cm-1": 409, "symmetry": "T1u", "relative_intensity": 13, "raman_active": false, "kinetic_energy": "Mn 74%, O 15%"}, {"frequency_cm-1": 577, "symmetry": "T1u", "relative_intensity": 100, "raman_active": false, "kinetic_energy": "O 94%", "motion": "stretches Mn–O"}, {"frequency_cm-1": 614, "symmetry": "Eg", "relative_intensity": null, "raman_active": true, "kinetic_energy": "O 100%", "motion": "stretches Mn–O"}, {"frequency_cm-1": 818, "symmetry": "A1g", "relative_intensity": null, "raman_active": true, "kinetic_energy": "O 100%", "motion": "stretches Mn–O"}]}}, "ground_state": {"method": "r²SCAN+U", "program": "dft", "energy_above_hull_meV_per_atom": 0, "magnetic_order": "antiferromagnetic"}, "notes_on_the_results": {"notes": ["Perturbation theory here doesn't take r²SCAN+U with spin, so the crystal was relaxed again in PBEsol+U, with a U of 3.9 eV on Mn. These results are for that crystal, and the structure that is given is the one from which it began. The new cell is 1.2% smaller, and its gap on the k-mesh is 1.79 eV.", "No line or strength counts as a value, since the structure is unstable.", "The Born charges, as means over directions and each element's atoms, are 2.57 for Sr, 4.90 for Mn, 6.72 for Zr and −2.79 for O. A flat surface's strongest phonon polariton, at which the permittivity is −1, lies at 740 cm⁻¹.", "An imaginary frequency means that in PBEsol+U the crystal would distort along that vibration. Moving the atoms along the vibration at 104i cm⁻¹ would lower the space group to I4/m, R-3 or C2/m, or further, depending on how its components are combined.", "The remaining notes are on the crystal's structure and ground state.", "In rougher runs, whose k-points may differ, another magnetic order has nearly the lowest one's energy, and a gap in r²SCAN+U that is about 0.5 eV wider."]}, "run_times": {"this_property": ["PBEsol+U single point, 2 runs (20 atoms, spin-polarised): 7 s (36 k-points) and 26 s (150 k-points) on 4 vCPUs (AMD EPYC).", "PBEsol+U relaxation (20 atoms, 36 k-points, spin-polarised, 5 steps): 30 s on 4 vCPUs (AMD EPYC).", "PBEsol+U single point with band energies (20 atoms, 150 k-points, bands at 48 k-points, spin-polarised): 34 s on 16 vCPUs (AMD EPYC).", "PBEsol+U single point with band energies (20 atoms, 150 k-points, bands at 8 k-points, spin-polarised): 27 s on 4 vCPUs (AMD EPYC).", "PBEsol+U DFPT Γ-point phonons, permittivity and Born charges with their ground state (20 atoms, 64 k-points, 240-point k-mesh for the field's response in a reduced basis, spin-polarised): 16 min on 16 vCPUs (AMD EPYC).", "Together these used 4.7 vCPU-hours."]}}